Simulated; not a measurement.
{"material": "amorphous SiO₂/largely crystalline HfO₂ with an oxide layer of 75% Tc and 25% Zr", "family": "dipole layers between amorphous silica and largely crystalline hafnia", "design": {"dopant": "Tc", "codopant": "Zr", "share": 25}, "added_cations_1e14_per_cm2": {"Tc": 5.44, "Zr": 1.81}, "method": "Learned potentials made this structure. NEP89 quenched the two films, and PET-MAD relaxed them, and then, with every mass set to 25 u, melted the middle of the stack at 5000 K, held it at 3200 K for 4.5 ps, cooled it to 1400 K in 9 ps and then to 100 K, and relaxed it. r²SCAN at 500 eV (PAW, Γ point, dipole correction) then relaxed it for up to 12 steps, towards 0.12 eV/Å. Atoms tagged 0 stayed where the potentials put them, and those tagged 2 moved as one body. The undoped stacks' and crystalline oxides' values were calculated beforehand in the DFT code, with the same PAW files. A threshold shift is the vacuum step of a blank, which is the same stack with a layer of HfO₂, less this stack's. In trials with Tc alone, no chain of bonds joined the silica to the hafnia in 8 of 11 cells. The shift of such a cell is that of two separate faces with the oxide between them, and not of a bonded gate stack.", "check_against_measurements": "This method missed its check: for six elements, differences between mean shifts were 0.32 V off, where 0.25 was allowed and predicting no change gives 0.44. That supports a large change's direction, and not its size. The other quantities are unchecked. No measured shift was compared for Tc. No measured shift was compared for Zr.", "limits": "There is no silicon channel, gate metal or fixed charge, and the layer was put at the interface by hand. The potentials have no explicit long-range electrostatics. PET-MAD's energies favour large dipoles more than r²SCAN's do, so it probably exaggerates differences between layers. The slab's free faces can set its gap. The melt's height is fixed by an assumed volume for each oxide, which the added thickness mostly repeats.", "note": "This is one small glass. Its step scatters from glass to glass by 0.6 to 1.2 V, depending on the layer, so only the mean of many is a prediction. A state's shares are as the DFT code divides it among the atoms, and another division would give other shares.", "zero_of_the_shifts": "The blank only adds HfO₂ to HfO₂, which should shift nothing, yet its vacuum step lies 0.26 ± 0.05 V from that of the stack with no layer, for an unknown cause. So the zero of these shifts is unsure by about that much, and those from the blank were mostly more negative than the measured ones. This layer's mean shift is negative from the blank and positive from the stack with no layer, so the calculation doesn't show which way it moves a threshold.", "r2SCAN": {"vacuum_step_hafnia_less_silica_eV": -1.275, "slab_gap_eV": 1.933, "highest_filled_state_shares": {"Si": 0.0, "O": 0.95, "Hf": 0.05, "Tc": 0.0, "Zr": 0.0}, "lowest_empty_state_shares": {"Si": 0.01, "O": 0.49, "Hf": 0.01, "Tc": 0.49, "Zr": 0.0}, "threshold_shift_V": -0.33, "largest_force_left_eV_per_angstrom": 0.496, "dopants": {"Tc": {"effective_coordination_number": 3.92, "oxygen_bond_angstrom": 1.715, "share_of_its_oxygens_on_Si": 0.16, "share_of_its_oxygens_on_Hf": 0.24}, "Zr": {"effective_coordination_number": 5.01, "oxygen_bond_angstrom": 2.052, "share_of_its_oxygens_on_Si": 0.0, "share_of_its_oxygens_on_Hf": 0.8}}, "Si_O_Si_bridges": 45, "oxygens_on_one_Si": 6, "O_O_bonds": 0}, "structure_from_the_learned_potentials": {"cell_angstrom": [10.5, 10.5, 32.0], "elements": "Si Si O O Si O O Si O Si Si Si O O O O Si Si O O O O Si O O O O O Si O Si O O O O O Si O Si O Si O O O O O O O O O Si O Si Si Si Si O Si O O O O O Si Si O O O O O O Si O Hf O Hf O O O O O O O O O Hf O Hf Hf O O O O O O Hf Hf O Hf Hf O O O O O O Hf Hf O Hf Hf Hf O O Hf O Hf O O Hf O Hf O O Hf Hf O Hf O O O O O O Hf O O O O Hf O Hf O O Tc Tc Tc Tc O O Tc Tc Zr O O O O O O O O O O O O O O O O Zr O O O O O O O", "tags": "011000010001101000101101010110100101011010111000000101110001111011010101222121111121211212211212111121122221112122212222222212112221112211221111111111111111111111111111111111111", "positions_angstrom": [[4.136, 7.156, 6.448], [7.626, 0.806, 11.568], [7.861, 2.323, 11.041], [8.192, 3.64, 8.766], [0.783, 10.255, 6.1], [3.46, 0.611, 9.132], [5.888, 6.121, 8.667], [3.554, 6.607, 11.642], [10.328, 5.417, 8.045], [1.398, 2.364, 6.593], [1.23, 7.497, 6.019], [5.912, 7.42, 13.072], [8.576, 10.051, 11.116], [1.045, 3.868, 6.17], [1.923, 3.743, 9.34], [9.166, 0.664, 8.965], [3.33, 0.616, 7.525], [4.938, 7.411, 9.063], [4.614, 6.48, 12.863], [4.761, 0.127, 6.985], [3.584, 2.397, 17.898], [7.284, 6.86, 12.438], [5.347, 4.935, 7.644], [3.564, 0.079, 11.682], [4.253, 4.158, 8.554], [5.512, 8.906, 12.641], [7.31, 9.97, 7.201], [0.99, 6.542, 10.182], [9.602, 9.563, 9.949], [4.71, 5.647, 6.329], [8.623, 3.539, 10.308], [0.608, 2.029, 7.974], [0.932, 1.259, 5.464], [1.473, 1.39, 10.497], [3.703, 7.352, 8.007], [3.39, 5.155, 10.977], [5.804, 9.42, 7.269], [3.817, 2.606, 10.751], [8.669, 6.008, 12.313], [8.168, 1.87, 6.819], [0.864, 2.539, 9.514], [9.794, 10.191, 6.696], [5.793, 3.408, 13.736], [6.11, 0.424, 11.113], [6.157, 9.088, 17.074], [0.265, 6.257, 5.576], [1.03, 7.616, 7.648], [5.348, 8.243, 6.201], [2.071, 10.156, 7.118], [5.714, 8.797, 8.773], [7.937, 3.423, 7.193], [10.172, 3.175, 10.341], [8.584, 0.428, 7.443], [3.08, 1.156, 10.58], [3.407, 3.943, 9.917], [0.751, 7.612, 11.414], [6.418, 3.913, 7.016], [10.377, 4.962, 6.483], [2.784, 7.264, 5.591], [2.19, 7.368, 12.157], [0.471, 9.139, 10.861], [8.461, 4.972, 11.075], [8.961, 5.154, 13.657], [0.256, 6.779, 8.814], [5.078, 10.409, 12.249], [4.334, 7.504, 10.538], [2.973, 2.084, 6.895], [9.54, 8.067, 9.168], [0.846, 8.879, 5.249], [9.927, 7.038, 12.166], [8.918, 4.305, 6.238], [9.291, 4.004, 14.71], [3.499, 0.297, 26.687], [10.119, 7.294, 25.224], [5.985, 2.045, 24.924], [10.317, 5.598, 22.317], [5.982, 5.544, 24.931], [4.397, 7.335, 22.919], [5.563, 3.996, 19.136], [7.566, 0.351, 22.827], [6.934, 8.447, 21.95], [0.495, 0.058, 19.068], [0.733, 9.043, 24.931], [6.959, 5.515, 21.466], [0.731, 5.545, 24.937], [5.251, 9.426, 19.013], [8.163, 4.707, 18.7], [2.206, 2.046, 26.316], [6.034, 0.591, 21.602], [8.747, 3.794, 26.692], [8.708, 2.05, 24.728], [4.664, 9.527, 20.975], [10.044, 0.263, 23.071], [3.461, 2.052, 24.732], [6.788, 0.078, 19.727], [10.118, 3.795, 25.221], [3.201, 2.047, 22.477], [4.73, 4.487, 16.462], [9.902, 2.363, 16.609], [8.874, 1.997, 22.568], [5.983, 9.044, 24.928], [2.145, 0.381, 22.886], [9.843, 3.765, 23.044], [3.459, 9.043, 24.735], [3.497, 3.794, 26.69], [8.705, 5.544, 24.735], [2.205, 5.543, 26.32], [3.36, 9.208, 22.559], [4.343, 5.451, 21.038], [8.64, 9.05, 22.619], [2.204, 9.043, 26.319], [0.771, 0.022, 21.313], [8.747, 0.297, 26.682], [8.746, 7.294, 26.694], [7.454, 9.043, 26.316], [9.665, 7.309, 23.06], [10.122, 0.295, 25.215], [6.306, 3.793, 26.741], [3.456, 5.544, 24.734], [7.456, 2.046, 26.312], [3.496, 7.294, 26.689], [4.871, 0.295, 25.217], [6.308, 0.296, 26.741], [1.056, 3.793, 26.747], [3.213, 5.354, 22.657], [7.454, 5.543, 26.319], [2.922, 2.653, 14.322], [5.781, 3.918, 21.246], [1.058, 0.296, 26.742], [1.056, 7.297, 26.751], [6.306, 7.295, 26.744], [9.506, 9.377, 20.873], [4.683, 0.343, 23.117], [1.3, 1.53, 16.664], [4.868, 3.794, 25.216], [8.708, 9.041, 24.733], [4.734, 3.777, 23.056], [1.573, 6.336, 22.34], [0.734, 2.046, 24.928], [4.868, 7.292, 25.218], [9.658, 1.524, 20.802], [5.741, 7.047, 21.253], [10.201, 6.366, 17.804], [2.178, 1.418, 20.567], [9.621, 9.252, 16.215], [4.228, 4.014, 17.993], [5.819, 7.488, 16.441], [2.128, 1.314, 14.948], [9.262, 4.335, 16.308], [7.184, 2.508, 21.609], [6.496, 1.998, 14.291], [9.808, 4.965, 18.633], [2.204, 0.936, 18.61], [2.136, 3.688, 22.467], [3.31, 0.202, 15.382], [8.108, 2.843, 14.763], [4.705, 2.061, 21.072], [6.158, 7.454, 14.687], [9.453, 0.403, 15.682], [1.906, 8.903, 21.317], [10.177, 5.338, 20.342], [5.179, 0.853, 13.549], [8.892, 9.182, 17.815], [7.651, 0.89, 13.195], [6.804, 6.334, 17.125], [0.084, 3.039, 14.677], [4.206, 7.172, 16.738], [2.996, 5.02, 18.521], [5.552, 7.545, 19.341], [8.913, 0.274, 19.302], [3.513, 10.04, 18.384], [0.248, 3.492, 18.231], [8.826, 8.203, 15.161], [1.195, 0.574, 13.766], [8.652, 1.622, 17.921], [6.062, 1.632, 15.868], [0.759, 8.881, 16.279]]}, "structure_after_r2SCAN": {"cell_angstrom": [10.5, 10.5, 32.0], "elements": "Si Si O O Si O O Si O Si Si Si O O O O Si Si O O O O Si O O O O O Si O Si O O O O O Si O Si O Si O O O O O O O O O Si O Si Si Si Si O Si O O O O O Si Si O O O O O O Si O Hf O Hf O O O O O O O O O Hf O Hf Hf O O O O O O Hf Hf O Hf Hf O O O O O O Hf Hf O Hf Hf Hf O O Hf O Hf O O Hf O Hf O O Hf Hf O Hf O O O O O O Hf O O O O Hf O Hf O O Tc Tc Tc Tc O O Tc Tc Zr O O O O O O O O O O O O O O O O Zr O O O O O O O", "tags": "011000010001101000101101010110100101011010111000000101110001111011010101222121111121211212211212111121122221112122212222222212112221112211221111111111111111111111111111111111111", "positions_angstrom": [[4.136, 7.156, 6.448], [7.585, 0.787, 11.519], [7.85, 2.299, 11.005], [8.192, 3.64, 8.766], [0.783, 10.255, 6.1], [3.46, 0.611, 9.132], [5.888, 6.121, 8.667], [3.573, 6.603, 11.666], [10.328, 5.417, 8.045], [1.398, 2.364, 6.593], [1.23, 7.497, 6.019], [5.933, 7.443, 13.126], [8.502, 10.01, 11.063], [1.045, 3.868, 6.17], [1.928, 3.75, 9.348], [9.166, 0.664, 8.965], [3.33, 0.616, 7.525], [4.938, 7.411, 9.063], [4.634, 6.502, 12.901], [4.761, 0.127, 6.985], [3.382, 2.806, 18.528], [7.32, 6.783, 12.641], [5.347, 4.935, 7.644], [3.536, 0.068, 11.684], [4.253, 4.158, 8.554], [5.575, 8.865, 12.492], [7.31, 9.97, 7.201], [1.006, 6.556, 10.173], [9.584, 9.549, 9.938], [4.71, 5.647, 6.329], [8.617, 3.54, 10.321], [0.608, 2.029, 7.974], [0.932, 1.259, 5.464], [1.468, 1.398, 10.493], [3.703, 7.352, 8.007], [3.406, 5.145, 11.007], [5.804, 9.42, 7.269], [3.817, 2.598, 10.75], [8.727, 5.972, 12.416], [8.168, 1.87, 6.819], [0.864, 2.55, 9.513], [9.794, 10.191, 6.696], [5.43, 3.258, 13.64], [6.041, 0.48, 11.102], [5.94, 9.174, 17.377], [0.265, 6.257, 5.576], [1.03, 7.616, 7.648], [5.348, 8.243, 6.201], [2.071, 10.156, 7.118], [5.714, 8.797, 8.773], [7.937, 3.423, 7.193], [10.169, 3.184, 10.336], [8.584, 0.428, 7.443], [3.073, 1.152, 10.579], [3.414, 3.945, 9.928], [0.759, 7.618, 11.408], [6.418, 3.913, 7.016], [10.377, 4.962, 6.483], [2.784, 7.264, 5.591], [2.2, 7.372, 12.153], [0.448, 9.148, 10.859], [8.459, 4.93, 11.178], [9.211, 5.216, 13.765], [0.256, 6.779, 8.814], [5.051, 10.369, 12.233], [4.336, 7.48, 10.536], [2.973, 2.084, 6.895], [9.536, 8.062, 9.152], [0.846, 8.879, 5.249], [9.922, 7.053, 12.136], [8.918, 4.305, 6.238], [9.16, 3.948, 14.782], [3.514, 0.392, 27.196], [10.134, 7.389, 25.732], [6.0, 2.14, 25.432], [10.477, 5.686, 22.932], [5.998, 5.639, 25.44], [4.463, 7.427, 23.412], [5.701, 3.98, 19.617], [7.605, 0.418, 23.283], [7.045, 8.441, 22.462], [0.569, 0.193, 19.58], [0.749, 9.138, 25.44], [6.991, 5.592, 21.915], [0.746, 5.64, 25.446], [5.359, 9.512, 19.474], [8.226, 4.948, 19.158], [2.221, 2.14, 26.824], [6.066, 0.697, 22.081], [8.763, 3.888, 27.201], [8.723, 2.145, 25.237], [4.77, 9.561, 21.46], [10.086, 0.368, 23.58], [3.476, 2.147, 25.24], [6.861, 0.187, 20.196], [10.134, 3.89, 25.729], [3.216, 2.18, 22.992], [5.043, 4.316, 16.888], [9.92, 2.648, 17.017], [8.896, 2.094, 23.094], [5.999, 9.139, 25.437], [2.205, 0.487, 23.388], [9.878, 3.849, 23.564], [3.475, 9.138, 25.244], [3.512, 3.889, 27.199], [8.721, 5.638, 25.244], [2.22, 5.638, 26.829], [3.43, 9.302, 23.052], [4.387, 5.532, 21.504], [8.705, 9.129, 23.116], [2.22, 9.138, 26.828], [0.837, 0.133, 21.828], [8.763, 0.392, 27.191], [8.761, 7.389, 27.202], [7.469, 9.138, 26.825], [9.754, 7.397, 23.568], [10.137, 0.39, 25.724], [6.321, 3.888, 27.25], [3.471, 5.638, 25.242], [7.471, 2.14, 26.821], [3.511, 7.388, 27.197], [4.887, 0.39, 25.726], [6.324, 0.391, 27.25], [1.071, 3.888, 27.256], [3.298, 5.483, 23.163], [7.469, 5.638, 26.827], [2.959, 2.717, 14.935], [5.82, 4.008, 21.745], [1.074, 0.39, 27.25], [1.071, 7.391, 27.26], [6.321, 7.39, 27.253], [9.553, 9.528, 21.363], [4.728, 0.437, 23.603], [1.314, 1.664, 17.145], [4.883, 3.889, 25.725], [8.723, 9.136, 25.242], [4.758, 3.873, 23.558], [1.69, 6.524, 22.896], [0.749, 2.141, 25.437], [4.884, 7.387, 25.726], [9.731, 1.687, 21.331], [5.795, 7.14, 21.706], [10.092, 6.729, 18.368], [2.188, 1.595, 21.103], [9.438, 9.58, 16.598], [4.42, 4.2, 18.439], [5.791, 7.661, 16.516], [2.257, 1.319, 15.537], [8.783, 4.197, 16.362], [7.208, 2.599, 22.136], [6.407, 2.009, 14.155], [9.845, 5.3, 19.198], [2.265, 1.103, 19.152], [2.149, 3.85, 22.985], [3.493, 0.297, 16.052], [7.917, 3.06, 14.169], [4.722, 2.16, 21.578], [6.093, 7.75, 14.742], [9.281, 0.746, 16.098], [1.986, 9.035, 21.79], [10.274, 5.512, 20.911], [5.13, 0.683, 13.633], [8.782, 9.505, 18.221], [7.59, 0.827, 13.146], [6.787, 6.508, 17.178], [-0.026, 3.034, 15.015], [4.226, 7.121, 16.68], [3.514, 5.557, 18.779], [5.705, 7.644, 19.792], [8.994, 0.478, 19.834], [3.626, 10.263, 18.957], [0.271, 3.986, 18.479], [8.576, 8.542, 15.59], [1.384, 0.535, 14.339], [8.857, 1.874, 18.476], [6.234, 1.749, 15.803], [0.57, 9.189, 16.618]]}, "run_times": ["melt and quench of 2 cells with the learned potential PET-MAD, 64 runs (177 atoms): 2,389 to 5,946 s each on 4 vCPUs (AMD EPYC, Intel Xeon).", "r²SCAN relaxation, 128 runs (177 atoms): 175 to 1,146 s each on 16 vCPUs (AMD EPYC, Intel Xeon).", "HSE06 single point, 2 runs (177 atoms): 829 to 1,433 s each on 16 vCPUs (AMD EPYC, Intel Xeon)."]}